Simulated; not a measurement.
{"formula": "La4Al3Si", "space_group": "Pmm2", "property": "electron–phonon coupling and superconductivity", "method": {"name": "An attempt at harmonic phonons and their coupling to the electrons by linear response in r²SCAN, without spin–orbit coupling, and then at the isotropic Eliashberg equations, with an assumed μ* of 0.13, the conventional value (arXiv:cond-mat/9604124), which we take at the phonons' root mean square energy", "program": "dft", "known_error": "In our tests on 39 superconductors it gave 0.3 to 5.5 times the measured transition temperature, and typically 1.3 times, on 20 its λ was typically 1.5 times the value inferred from experiment, and a few metals that hardly superconduct, or don't, got transitions of up to 12 K."}, "notes": ["Spin fluctuations are left out, and if they are strong here they would lower the transition, or remove it.", "The remaining notes are on the crystal's structure and ground state.", "r²SCAN can give a metal moments that are too large, or that the real one lacks, and can choose the wrong order."], "caution": "Some of these results are doubtful; see the notes after them.", "values": {"electron_phonon_coupling_lambda": null, "superconducting_temperature_K": null}, "structure": {"cell": {"a": 4.249, "b": 4.643, "c": 11.692}, "sites": [["La", "1a", 0, 0, 0], ["La", "1b", 0, 0.5, 0.4991], ["La", "1c", 0.5, 0, 0.278], ["La", "1d", 0.5, 0.5, 0.7889], ["Al", "1a", 0, 0, 0.709], ["Al", "1b", 0, 0.5, 0.2012], ["Al", "1c", 0.5, 0, 0.5755], ["Si", "1d", 0.5, 0.5, 0.0737]], "relaxed_in": "r²SCAN", "starting_structure": "a calculated one from the Alexandria database"}, "ground_state": {"method": "r²SCAN", "program": "dft", "energy_above_hull_meV_per_atom": 33, "magnetic_order": "antiferromagnetic"}, "notes_on_the_results": {"notes": ["No value is given. The ground state has moments, which a run in PBEsol didn't keep, and this calculation is of the crystal without them.", "The run's numbers follow all the same. They may be far off.", "The DFT code relaxed the crystal again in r²SCAN, where its volume is 0.2% smaller. Linear response gave its harmonic phonons and their coupling to the electrons, on a mesh that stands for a supercell 14 Å wide. The electrons' smearing of 0.4 eV, with which the phonons were calculated, can hide a weak charge-density wave. For the sums over the Fermi surface, the phonons and their coupling were interpolated onto a much denser mesh.", "Coupling: λ = 0.51, with 0.81 states per eV per atom at r²SCAN's Fermi level. The phonons that couple have a logarithmic mean of 9.3 meV and a root mean square of 14.5 meV, so λ⟨ω²⟩ = 108 meV². That product goes inversely as the mass of the atoms that move, so it weighs light atoms most, and compares the strength of scattering only between crystals of like masses. The highest phonon is 41.1 meV.", "Phonons under 9.2 meV give half of λ. By wavevector, the 37% of the zone that couples most strongly gives half. The three lowest of the 24 branches give 39%. By the atoms that move, La gives 0.38, Al gives 0.10 and Si gives 0.03.", "Transition: the isotropic Eliashberg equations give 0.74 K with an assumed repulsion of μ* = 0.13 at the phonons' root mean square energy, 1.3 K with 0.10 and 0.40 K with 0.16. McMillan's formula gives 0.91 K, and Allen and Dynes's 0.93 K.", "The anisotropic equations, which let the gap vary over the Fermi surface as it can in a clean crystal, and follow the density of states away from the Fermi level, give 0.80 K. At a quarter of that temperature, the middle 90% of the states at the Fermi level have gaps of 0.089 to 0.142 meV, a spread of 45% of their mean. With a transition under 1 K, that spread is unsure, and isn't among the values.", "The coupling makes the electrons 1 + λ = 1.51 times as heavy, and with that their heat capacity over the temperature is γ = 23.13 mJ/(mol K²) per formula unit. The bands alone give a plasma energy of E = 2.0 eV and a Fermi speed of v = 0.23 × 10⁶ m/s, in the mean over directions. Without defects, the London penetration depth is then ħc√(1 + λ)/E = 121 nm. Mitrović's fit gives a superconducting gap of Δ = 0.113 meV for the isotropic transition, and so a coherence length of ħv/(πΔ(1 + λ)) = 286 nm.", "With an eighth of the points on the mesh for the Fermi surface, λ comes out 1% higher, and the transition within 0.1 K. The full mesh's density of states is within 3% of the converged one. There were 2 runs, in which the phonons' mesh, the k-points and the Fermi surface's mesh stood for supercells of the following widths. At 12, 35 and 94 Å, the softest phonons depended much on their interpolation, and λ was 0.52. The run at 14, 28 and 111 Å gave this result. At q = (0, 0, 0.5), q = (0, 0.5, 0), q = (0, 0.5, 0.5), q = (0.5, 0, 0.5), q = (0.5, 0.5, 0) and q = (0.5, 0.5, 0.5) in the reciprocal axes of the cell that is given, where a distortion would double the primitive cell, the phonons are merely interpolated, so an instability there could be missed. Plainly interpolated, some phonons would be imaginary, and only their correction on a finer mesh of k-points makes them real, so λ is rougher than usual."]}, "run_times": {"this_property": ["r²SCAN single point, 2 runs (8 atoms): 11 s (36 k-points) and 94 s (384 k-points) on 4 vCPUs (Intel Xeon).", "r²SCAN relaxation (8 atoms, 168 k-points, 5 steps): 32 s on 16 vCPUs (Intel Xeon).", "r²SCAN DFPT electron–phonon coupling with its ground state, Boltzmann resistivity and Eliashberg equations, 2 runs (8 atoms): 20 min (243 k-points, 9-point q-mesh, 4,608-point fine k- and q-mesh) and 23 min (96 k-points, 12-point q-mesh, 6,144-point fine k- and q-mesh) on 60 vCPUs (Intel Xeon).", "Together these used 42 vCPU-hours."]}}